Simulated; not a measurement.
{"formula": "Rb3Ce2NdS6", "space_group": "C2/m", "property": "electric field gradients and quadrupole couplings", "method": {"name": "r²SCAN+rVV10", "program": "our DFT code", "known_error": "In our tests on 74 crystals, none a known magnet or with a U, 83 quadrupole couplings lay typically 10% from the measured ones, but small ones can be far off, and in four salts with nearly degenerate d orbitals Fe's Mössbauer splittings were mostly 1.6 to 3 times too large."}, "notes": ["The gradients are for atoms at rest. Vzz is the tensor's principal value of largest size. A coupling is the size of eQVzz/h, for the isotope's tabulated quadrupole moment Q (Stone, IAEA, INDC(NDS)-0833, 2021). A site's number counts its element's sites in the structure's order.", "Spin–orbit coupling is left out, which can move the gradients at and beside Ce. In our tests it moved some heavy elements' by next to nothing, and Bi's in Bi₂Se₃ by over half.", "The gradients are those of the magnetic state, whose order, uneven filling of the orbitals or slight distortion can give a site a gradient or an asymmetry that the structure's symmetry forbids. Where it makes a site's atoms differ, the largest is given. An NQR line leaves out the hyperfine field of that order, which would split it.", "Any hyperfine field from the 4f moments of Nd is left out.", "The remaining notes are on the crystal's structure and ground state.", "Nd is calculated as trivalent, with its 4f electrons held in the core, so their moment and levels are left out. Its PAW file is pslibrary's, regenerated with an added f projector that was set by agreement with VASP.", "r²SCAN leaves the 4f electron of trivalent Ce at the Fermi level, which can make an insulator a metal. A partly filled 4f shell has several states in r²SCAN, and a calculation can end in one that is up to 0.1 eV per atom above the lowest.", "Beside the open 4f shell of trivalent Ce, Eu or Yb, the gap in r²SCAN+rVV10 usually opens at the 4f levels, and was 4 to 8 times too narrow in our tests on five oxides.", "r²SCAN+rVV10 can choose the wrong magnetic order, or give one to a crystal that really has none."], "caution": "Some of these results are doubtful; see the notes after them.", "values": {"sites": {"Rb1": {"Vzz_1e21_V_per_m2": -5.17, "asymmetry": 0.02, "Vzz_axis": "at 46° to its shortest bond (to S)", "isotope": "87Rb", "quadrupole_coupling_size_MHz": 16.7, "highest_NQR_line_MHz": 8.35}, "Rb2": {"Vzz_1e21_V_per_m2": -5.17, "asymmetry": 0.01, "Vzz_axis": "at 46° to its shortest bond (to S)", "isotope": "87Rb", "quadrupole_coupling_size_MHz": 16.7, "highest_NQR_line_MHz": 8.35}, "Ce": {"Vzz_1e21_V_per_m2": null}, "Nd": {"Vzz_1e21_V_per_m2": null}, "S1": {"Vzz_1e21_V_per_m2": -0.4, "asymmetry": 0.99, "isotope": "33S", "quadrupole_coupling_size_MHz": 0.671, "highest_NQR_line_MHz": 0.386}, "S2": {"Vzz_1e21_V_per_m2": -0.4, "asymmetry": 0.99, "isotope": "33S", "quadrupole_coupling_size_MHz": 0.67, "highest_NQR_line_MHz": 0.386}}}, "structure": {"cell": {"a": 7.318, "b": 12.675, "c": 7.993, "beta": 107.77}, "sites": [["Rb", "2a", 0, 0, 0], ["Rb", "4g", 0, 0.3333, 0], ["Ce", "4h", 0, 0.1667, 0.5], ["Nd", "2d", 0, 0.5, 0.5], ["S", "4i", 0.2344, 0, 0.6996], ["S", "8j", 0.2325, 0.3339, 0.6995]], "relaxed_in": "r²SCAN+rVV10", "starting_structure": "a calculated one from the Alexandria database"}, "ground_state": {"method": "r²SCAN+rVV10", "program": "our DFT code", "energy_above_hull_meV_per_atom": 0, "magnetic_order_without_the_4f_moments_of_Nd": "ferromagnetic", "kind_of_order_is_decided_in_this_method": false}, "notes_on_the_results": {"notes": ["In 10²¹ V/m², Vzz comes out as +4.84 (asymmetry 0.00) at Ce. That isn't given as a value, since the f shell may be partly filled, and this calculation can't be relied on for which of its orbitals are filled.", "In 10²¹ V/m², Vzz comes out as +5.26 (asymmetry 0.00) at Nd. That isn't given as a value, since the 4f electrons are frozen as a round shell, which leaves out their own gradient.", "Where the asymmetry is near 1, Vzz's sign and axis say little.", "The remaining notes are on the crystal's structure and ground state.", "The magnetic order is undecided, since the lowest states are too close to rank with confidence."]}, "run_times": {"this_property": ["Our DFT code, r²SCAN+rVV10 single point with electric field gradients (12 atoms, 108 k-points, spin-polarised): 1.8 min on 16 vCPUs (Intel Xeon)."]}}